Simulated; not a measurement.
{"title": "CHF₃ breaking the Si–N back bond of (*N)₂SiF₂, on β-Si₃N₄(0001) with 6.0 F and 6.0 NH per nm² (after 1 HF)", "sort": "cleavage of a back bond", "process": "chemical etching, by neutral molecules or atoms in a vacuum, with no ions, light or solvent", "equation": "(*N)₂SiF₂ + CHF₃(g) → (*N)SiF₃ + *N(CHF₂)", "notation": "A star marks an atom that is bound to the rest of the solid, a dot a dangling bond, and (g) one molecule or atom in the gas.", "surface": "β-Si₃N₄(0001) with 6.0 F and 6.0 NH per nm². The surface had already been through (*N)₂(*NH)SiF + HF(g) → (*N)₂SiF₂···*NH₂. Each earlier step gave the lowest such product that a search found, whatever its barrier. The reacting atom also has a dative bond to *NH₂, which the step's equation leaves out.", "molecules": ["CHF₃, trifluoromethane"], "series": [{"series": "A molecule breaks one of a surface atom's bonds (the proton's relay: none; the surface: β-Si₃N₄(0001) with 6.0 F and 6.0 NH per nm²; the site: 1; the bond: to *N (a back bond); the atom's end groups: F₂; the atom's bonds to the solid: 2; the earlier steps: 1 × HF)", "what_changes": "the etchant", "here": "CHF₃"}, {"series": "A molecule breaks one of a surface atom's bonds (the etchant: CHF₃; the proton's relay: none; the atom's end groups: F₂; the atom's bonds to the solid: 2; the earlier steps: 1 × HF; the kind of bond: one to the solid)", "what_changes": "the surface and its site", "here": "β-Si₃N₄(0001) with 6.0 F and 6.0 NH per nm²; site 1; (*N)₂SiF₂; bond to *N (a back bond)"}, {"series": "A molecule breaks one of a surface atom's bonds (the etchant: CHF₃; the proton's relay: none; the surface: β-Si₃N₄(0001) with 6.0 F and 6.0 NH per nm²; the site: 1; the atom's end groups at first: F; the kind of bond: one to the solid; the earlier steps' gas: HF)", "what_changes": "the number of earlier steps on that atom", "here": "1, (*N)₂SiF₂, bond to *N (a back bond)"}], "method": {"slab": "The slab was cut from the bulk crystal, with five atomic planes. Its lowest layers are held at the bulk's places, and their cut bonds are capped with H. Its top was annealed with the learned potential PET-MAD-S 1.6, and r²SCAN+rVV10 then chose among several forms. For this record DFT relaxed all but the 60 held atoms of the slab's 143 (Si₄₅N₆₀H₂₈F₁₀), in a periodic cell of 13.16 by 13.16 Å at 120° (1.50 nm²) that is 25 Å high. The cell's sides and the held atoms' places were set beforehand, with our DFT code, another plane-wave PAW code.", "dft": "Plane-wave PAW DFT in VASP 6.6.1, with a cutoff of 500 eV, the Γ point alone, Gaussian smearing of 0.01 eV and a dipole correction. Each gas is one molecule in a box, at the same cutoff. The PAW datasets are VASP's C_GW_new, F_GW_new, H_GW, N_GW_new and Si, whose projectors are applied in real space on slabs. Structures were converged on r²SCAN+rVV10's own forces, to 0.03 eV/Å unless a doubt says otherwise, by our optimiser, in which a learned potential only chooses the next point. Each energy is then a single point from a fresh start, with its total moment held at a whole number. Where a closed shell on a slab had orbitals that polarise easily, or a narrow gap, a start with opposed moments was tried too, and a triplet if that won, if the gap was narrow or, in r²SCAN+rVV10, if one atom had filled and empty levels close together. A molecule with a small gap was tried at other total moments. Other methods began from r²SCAN+rVV10's moments, and on a slab kept an open shell's total. The lowest state is given, and that search can miss a lower one. The values in HSE06-D3(BJ), rev-vdW-DF2 and RPBE are such single points on r²SCAN+rVV10's structures, and not those methods' own minima or saddles. RPBE has no dispersion term, so can put a state that dispersion binds, as it does a large adsorbed molecule, far too high. Short launches in RPBE start each run, seed its spins, and print the charges of r²SCAN+rVV10's orbitals, which they then hold still. Their energies and forces, of which VASP can warn, aren't used. HSE06's exact exchange is on VASP's coarser grid (PRECFOCK = Fast), which by an estimate puts about 1% of such cases off by 0.02 to 0.05 eV, or over 10% of a small value.", "search": "Paths were searched with the potential PET-MAD (PET-MAD-S 1.6, learned from r²SCAN without spin), with D3(BJ) added. From 2 choices of reacting atoms it relaxed 105 poses with the bonds half made, tried to climb from 12 of them to saddles, and drove the bonds from 10 other starts, and found 6 paths, repeats included. 2 of the lowest paths were then tried in DFT. The record gives one that runs downhill from the gas if there is one, and otherwise the lowest, preferring those without side reactions. Each saddle has a negative curvature in DFT, and was followed down on both sides. A lower path, or another reaction altogether, may exist. Any barrier between the gas and the path's start wasn't searched for in DFT. Beside those counts, a second search from 26 new starts, with another learned potential, offered DFT one further path. The lowest product was also sought by a second search, from new starts.", "zero_point_terms": "They are harmonic, from the vibrations of 15 atoms at and around the reacting bonds, with all the others held. DFT's are from central differences of 0.03 Å, which soften the turning of an X–H, so that a free H₂'s or HF's reads up to about 200i cm⁻¹. "}, "known_errors": ["Where 17 saddles from the same search were set against experiments, mostly for small molecules on silicon and metals, r²SCAN+rVV10's energy from the gas was off by 0.38 eV on average (70% of their mean size), and too low in 16. Against seven measured activation energies of eliminations from silanes, halodisilanes and germanes in the gas, r²SCAN+rVV10 with zero-point terms was off by 0.18 eV on average (8%), and missed our mark on the changes between like reactions (0.28 eV off, or about 100% of their mean size). On those molecules ωB97M-V (7%) and CCSD(T) (5%) met our marks. The highest step of one atom's removal didn't predict the measured activation energies of eight whole etches of Si and SiO₂, and missed our mark. Three of those, all by halogens or their atoms, had a stage for which no path to a stable product was found, and the other five were off by 0.8 eV on average (about 80%). These checks, and any counts of repeated searches, are from calculations in our DFT code, another code. The quickest 26 of 28 steps that were searched afresh in both codes had the same sort of outcome, though in one a search found only a part of the path. Their r²SCAN+rVV10 barriers and other energies differed by a mean 0.018 eV (under 2%), and by at most 0.05 eV but for two reaction energies (0.13 and 0.28 eV), whose searches probably found different products. The other 2 weren't compared.", "In a random 44 steps with a whole barrier, a harder search from another seed moved that by a mean 0.04 eV (3%), and lowered no highest saddle by over 0.05 eV, but in two it found only a barrier 0.3 or 0.5 eV (5 or 48%) higher. Of eight with a partial or stray path, it lowered one by 1.05 eV (75% of those barriers' mean). Of 11 with no barrier, it gave a saddle in one. ", "Energies are electronic ones, extrapolated to no smearing, with no zero-point, thermal or entropy terms and no spin–orbit coupling. They hold for this slab and coverage, and the slab's size wasn't varied for this case.", "A surface that earlier steps prepared may not be in its lowest form. "], "reacting_bonds": {"mechanism_searched": "The reacting Si atom gains F, and the N atom from which it parts gains CHF₂.", "site_and_mechanism": "directly", "bonds_to_form": ["Si85–F146", "N94–C144"], "bonds_to_break": ["F146–C144", "Si85–N94"]}, "outcome": "One saddle was found on the path.", "values": [{"quantity": "barrier", "definition": "The energy of the saddle less that of the adsorbed complex. The path itself starts 0.16 eV above the latter, and no barrier between those two was calculated.", "eV": {"r²SCAN+rVV10": 2.65, "HSE06-D3(BJ)": 3.07, "rev-vdW-DF2": 2.56, "RPBE": 3.08}, "agreement": "The slab's 3 methods with dispersion span 0.51 eV, or 19% of r²SCAN+rVV10's value.", "zero_point_term_to_add_eV": {"r²SCAN+rVV10": -0.05}}, {"quantity": "saddle's energy from the gas", "definition": "The energy of the saddle less that of the reactants apart. It's negative where the saddle lies below the gas's level.", "eV": {"r²SCAN+rVV10": 2.33, "HSE06-D3(BJ)": 2.85, "rev-vdW-DF2": 2.33, "RPBE": 3.2}, "agreement": "The slab's 3 methods with dispersion agree on the sign, and span 0.52 eV, or 22% of r²SCAN+rVV10's value. RPBE, without dispersion, has the same sign as r²SCAN+rVV10.", "zero_point_term_to_add_eV": {"r²SCAN+rVV10": -0.02}}, {"quantity": "reverse barrier", "definition": "The energy of the saddle less that of the path's end.", "eV": {"r²SCAN+rVV10": 2.18, "HSE06-D3(BJ)": 2.37, "rev-vdW-DF2": 1.96, "RPBE": 1.57}, "agreement": "The slab's 3 methods with dispersion span 0.41 eV, or 19% of r²SCAN+rVV10's value.", "zero_point_term_to_add_eV": {"r²SCAN+rVV10": -0.07}}, {"quantity": "largest rise", "definition": "Each method's own largest rise from one state to a later one, between the reactants and the products, among the states that it calculated. In r²SCAN+rVV10 it's from the adsorbed complex to the saddle.", "eV": {"r²SCAN+rVV10": 2.65, "HSE06-D3(BJ)": 3.07, "rev-vdW-DF2": 2.56, "RPBE": 3.2}, "agreement": "The slab's 3 methods with dispersion span 0.51 eV, or 19% of r²SCAN+rVV10's value.", "zero_point_term_to_add_eV": {"r²SCAN+rVV10": -0.05}}, {"quantity": "adsorption energy", "definition": "The energy of the adsorbed complex less that of the reactants apart. It's negative where the gas binds, before it reacts. Only places near the reacting sites were searched.", "eV": {"r²SCAN+rVV10": -0.32, "HSE06-D3(BJ)": -0.22, "rev-vdW-DF2": -0.23, "RPBE": 0.12}, "agreement": "The slab's 3 methods with dispersion agree on the sign, and span 0.10 eV, or 31% of r²SCAN+rVV10's value. RPBE, without dispersion, has the opposite sign to r²SCAN+rVV10.", "zero_point_term_to_add_eV": {"r²SCAN+rVV10": 0.03}}, {"quantity": "reaction energy", "definition": "The energy of the path's end less that of the reactants apart. It's negative where the step releases energy. The product is the minimum in which this path ends, and may not be the lowest.", "eV": {"r²SCAN+rVV10": 0.15, "HSE06-D3(BJ)": 0.48, "rev-vdW-DF2": 0.37, "RPBE": 1.63}, "agreement": "The slab's 3 methods with dispersion agree on the sign, and span 0.33 eV, or 220% of r²SCAN+rVV10's value. RPBE, without dispersion, has the same sign as r²SCAN+rVV10.", "zero_point_term_to_add_eV": {"r²SCAN+rVV10": 0.05}}, {"quantity": "reaction energy to the lowest product found", "definition": "The same equation's energy, to the lowest product of a separate search over sites and conformers, which a learned potential proposed and DFT relaxed. No path to that product was calculated. This case's series take this value. Its route or site: directly. In it Si85 is bonded to F146, F133, F142, N79, N99 and N103; N94 is bonded to C144, Si91 and Si88; C144 is bonded to H145, F148, F147 and N94; F146 is bonded to Si85. The lowest product also has Si85–N103 formed, which its energy includes.", "eV": {"r²SCAN+rVV10": -0.01, "HSE06-D3(BJ)": 0.3, "rev-vdW-DF2": 0.2, "RPBE": 1.43}, "agreement": "The slab's 3 methods with dispersion lie on both sides of zero, and span 0.31 eV."}], "rate_constants": {"about": "log₁₀ of rates in s⁻¹ over one saddle at one site, by harmonic transition-state theory. Each takes its method's energies, and r²SCAN+rVV10's quantum vibrations of the atoms that the zero-point terms cover, with those under 50 cm⁻¹ raised to that. The spread is that of the methods with dispersion. It isn't the whole error, since tunnelling, other paths, anharmonic motion and the other atoms' entropy are left out. None is given where a barrier is too low for the theory, or from a molecule that the method binds by under 3kT. They haven't been checked against measurements, and aren't rates of growth or etching.", "tables": [{"of": "From the gas over the saddle. It's for a free site and an ideal gas at 1 Torr, and holds while adsorbed molecules mostly desorb again. None is given where they would mostly fill the site.", "rates": [{"celsius": 25, "log10_per_second": {"r²SCAN+rVV10": -38.9, "HSE06-D3(BJ)": -47.6, "rev-vdW-DF2": -38.8, "RPBE": -53.6}, "spread_in_decades": 8.8}, {"celsius": 250, "log10_per_second": {"r²SCAN+rVV10": -21.8, "HSE06-D3(BJ)": -26.7, "rev-vdW-DF2": -21.7, "RPBE": -30.1}, "spread_in_decades": 5.0}, {"celsius": 600, "log10_per_second": {"r²SCAN+rVV10": -12.4, "HSE06-D3(BJ)": -15.4, "rev-vdW-DF2": -12.4, "RPBE": -17.4}, "spread_in_decades": 3.0}]}, {"of": "From the adsorbed complex over the saddle. The molecule can desorb instead, so this doesn't rank gases by how readily they react.", "rates": [{"celsius": 25, "log10_per_second": {"r²SCAN+rVV10": -32.8, "HSE06-D3(BJ)": -39.9, "rev-vdW-DF2": -31.3, "RPBE": null}, "spread_in_decades": 8.6}, {"celsius": 250, "log10_per_second": {"r²SCAN+rVV10": -13.8, "HSE06-D3(BJ)": -17.9, "rev-vdW-DF2": -13.0, "RPBE": null}, "spread_in_decades": 4.9}, {"celsius": 600, "log10_per_second": {"r²SCAN+rVV10": -3.7, "HSE06-D3(BJ)": null, "rev-vdW-DF2": null, "RPBE": null}}]}, {"of": "Backwards from the path's end over the saddle. ", "rates": [{"celsius": 25, "log10_per_second": {"r²SCAN+rVV10": -22.5, "HSE06-D3(BJ)": -25.6, "rev-vdW-DF2": -18.7, "RPBE": -12.1}, "spread_in_decades": 6.9}, {"celsius": 250, "log10_per_second": {"r²SCAN+rVV10": -6.8, "HSE06-D3(BJ)": -8.6, "rev-vdW-DF2": -4.6, "RPBE": -0.9}, "spread_in_decades": 4.0}, {"celsius": 600, "log10_per_second": {"r²SCAN+rVV10": 1.6, "HSE06-D3(BJ)": 0.5, "rev-vdW-DF2": 2.9, "RPBE": 5.1}, "spread_in_decades": 2.4}]}]}, "states": {"about": "All of these are r²SCAN+rVV10's, unless a key names another method. An atom's number is its place in the cell, and a bonded neighbour is any atom within about 1.3 times the sum of the covalent radii, which at a saddle can be a mere contact. Energies count from the surface before the step, with any arriving gas far away. An imaginary wavenumber is from DFT's curvature along a direction that the optimiser's model gave, so its size is roughly a lower limit. Stiff vibrations are the harmonic ones above 1300 cm⁻¹, of the atoms around the reacting bonds alone. A slab's gap and edges are those of the whole thin slab at its k-points, surface states and underside included, so they aren't the material's own. Where a molecule has no bound empty level, its LUMO is a state of its box. The dipole is the whole cell's, and is positive where its positive end is on top. Bader's charges are from VASP's smooth valence density, in basins that critic2 found, and in tests lay up to 0.23 e from those of our DFT code (about 6% of Si's, and 10% of H's). ", "in_order": [{"state": "the surface before the step", "is": "a minimum", "lengths_Å": {"Si85–N94": 1.74}, "stiff_vibrations_per_cm": [1582, 3388, 3413], "bonded_neighbours_Å": {"Si85": "F133 1.65, F142 1.66, N94 1.74, N79 1.82, N99 1.96", "N94": "Si91 1.71, Si88 1.72, Si85 1.74"}, "bader_charges_e": {"Si85": 3.18, "N94": -2.31}, "gap_eV": {"r²SCAN+rVV10": 4.61, "HSE06-D3(BJ)": 5.0}, "band_edges_from_the_vacuum_eV": {"r²SCAN+rVV10": {"highest_filled": -6.47, "lowest_empty": -1.86}, "HSE06-D3(BJ)": {"highest_filled": -7.13, "lowest_empty": -2.13}}, "dipole_e_Å": -1.12}, {"state": "the arriving gas", "is": "a molecule of CHF₃", "lengths_Å": {"F146–C144": 1.34}, "stiff_vibrations_per_cm": [1368, 1372, 3106], "bonded_neighbours_Å": {"C144": "H145 1.09, F146 1.34, F148 1.34, F147 1.34", "F146": "C144 1.34"}, "bader_charges_e": {"C144": 1.88, "F146": -0.67}, "homo_lumo_gap_eV": {"r²SCAN+rVV10": 9.81, "HSE06-D3(BJ)": 10.62}}, {"state": "the adsorbed complex", "is": "a minimum off the path, the lowest that was found with the gas whole, which may lie at another site", "energy_eV": -0.32, "lengths_Å": {"F146–C144": 1.35, "H145–F142": 2.22, "F146–H127": 2.28}, "stiff_vibrations_per_cm": [1362, 1377, 1569, 3158, 3375, 3405], "bonded_neighbours_Å": {"H127": "N103 1.01", "F142": "Si85 1.68", "C144": "H145 1.09, F148 1.34, F147 1.34, F146 1.35", "H145": "C144 1.09", "F146": "C144 1.35"}, "bader_charges_e": {"H127": 0.5, "F142": -0.85, "C144": 1.82, "H145": 0.18, "F146": -0.67, "sum over the atoms from the gas": -0.01}, "gap_eV": {"r²SCAN+rVV10": 4.61, "HSE06-D3(BJ)": 5.01}, "dipole_e_Å": -1.13}, {"state": "the path's start", "is": "a minimum", "energy_eV": -0.16, "lengths_Å": {"Si85–F146": 3.11, "N94–C144": 3.35, "F146–C144": 1.35, "Si85–N94": 1.8}}, {"state": "the saddle", "is": "a saddle", "energy_eV": 2.33, "lengths_Å": {"Si85–F146": 1.73, "N94–C144": 2.51, "F146–C144": 2.23, "Si85–N94": 1.97}, "angles_deg": {"C144–F146–Si85": 112, "N94–Si85–F146": 84, "F146–C144–N94": 63, "Si85–N94–C144": 94}, "imaginary_wavenumber_per_cm": 243, "stiff_vibrations_per_cm": [1444, 1606, 3257, 3340, 3484], "bonded_neighbours_Å": {"Si85": "F133 1.67, F142 1.68, F146 1.73, N79 1.90, N99 1.92, N94 1.97", "N94": "Si91 1.74, Si88 1.75, Si85 1.97", "C144": "H145 1.08, F148 1.27, F147 1.27", "F146": "Si85 1.73"}, "bader_charges_e": {"Si85": 3.22, "N94": -2.1, "C144": 1.57, "F146": -0.82, "sum over the atoms from the gas": -0.22}, "gap_eV": {"r²SCAN+rVV10": 1.2, "HSE06-D3(BJ)": 2.11}, "dipole_e_Å": -0.57}, {"state": "the path's end", "is": "a minimum", "energy_eV": 0.15, "lengths_Å": {"Si85–F146": 1.64, "N94–C144": 1.45, "F146–C144": 4.28, "Si85–N94": 3.61}, "stiff_vibrations_per_cm": [1369, 1400, 1563, 3036, 3277, 3455], "bonded_neighbours_Å": {"Si85": "F146 1.64, F133 1.65, F142 1.67, N79 1.88, N99 1.89, N103 2.03", "N94": "C144 1.45, Si91 1.75, Si88 1.78", "C144": "H145 1.10, F148 1.36, F147 1.36, N94 1.45", "F146": "Si85 1.64"}, "bader_charges_e": {"Si85": 3.24, "N94": -1.86, "C144": 1.55, "F146": -0.85, "sum over the atoms from the gas": -0.54}, "gap_eV": {"r²SCAN+rVV10": 4.54, "HSE06-D3(BJ)": 4.94}, "dipole_e_Å": -1.12, "other_bonds_since_the_reactants": "Si85–N103 formed"}]}, "structures": {"about": "Positions in Å of the reacting groups and the atoms that hold them, with the vacuum along +z. The minima and saddles are r²SCAN+rVV10's. The slab is periodic in its plane, so two bonded atoms may be printed a cell apart.", "the path's start": "N79 1.91 1.35 11.61; Si85 1.60 1.99 13.22; Si88 3.85 4.00 12.97; Si91 1.18 5.10 12.97; N94 2.15 3.70 13.18; N99 -0.26 2.55 13.00; N103 2.21 -1.12 12.94; F133 2.90 1.50 14.13; F142 0.78 0.85 14.12; C144 2.19 3.59 16.54; H145 3.04 3.18 15.99; F146 1.04 3.04 16.09; F147 2.11 4.92 16.36; F148 2.28 3.35 17.85", "the saddle": "N79 1.90 1.38 11.66; Si85 1.43 1.90 13.43; Si88 3.88 3.98 12.94; Si91 1.19 5.12 12.96; N94 2.18 3.72 13.28; N99 -0.32 2.56 13.00; N103 2.31 -1.20 12.91; F133 2.81 1.26 14.10; F142 0.57 0.49 13.72; C144 2.30 4.05 15.77; H145 2.72 4.93 15.30; F146 0.98 2.42 15.01; F147 1.30 4.20 16.54; F148 3.11 3.12 16.10", "the path's end": "N79 1.99 1.27 11.52; Si85 0.98 0.75 13.02; Si88 3.90 4.05 13.04; Si91 1.14 5.37 13.06; N94 2.21 4.09 13.60; N99 -0.08 2.31 12.93; N103 2.05 -0.97 12.92; F133 2.16 1.28 14.04; F142 -0.04 0.02 11.92; C144 2.12 3.88 15.03; H145 2.14 4.80 15.63; F146 0.12 0.17 14.29; F147 0.98 3.21 15.37; F148 3.17 3.12 15.46"}, "notes_on_the_results": {"doubts": ["The crystal's own narrow channels run straight through the slab, to its held back. Its lowest empty level lies at its back."]}, "run_times": ["search for the lowest product with the learned potential PET-MAD and D3(BJ), 4 runs (143 to 148 atoms): 277 to 838 s each on 16 vCPUs (AMD EPYC).", "r²SCAN+rVV10 relaxation in VASP, with the learned potential PET-MAD choosing the steps (141 atoms): 564 s on 16 vCPUs (AMD EPYC).", "r²SCAN+rVV10 single point in VASP, after a rough start in RPBE, 14 runs (141 to 148 atoms): 268 to 1,173 s each on 32 vCPUs (AMD EPYC, Intel Xeon).", "r²SCAN+rVV10 relaxation of a molecule in VASP, with the learned potential PET-MAD choosing the steps, 2 runs (2 to 5 atoms): 112 to 305 s each on 8 vCPUs (AMD EPYC).", "r²SCAN+rVV10 single point of a molecule in VASP, after a rough start in RPBE, 2 runs (2 to 5 atoms): 94 to 122 s each on 8 vCPUs (AMD EPYC).", "r²SCAN+rVV10 relaxation in VASP, with the learned potential PET-MAD choosing the steps, 10 runs (143 to 148 atoms): 288 to 713 s each on 32 vCPUs (AMD EPYC, Intel Xeon).", "relaxations with the learned potential PET-MAD and D3(BJ) (143 atoms): 330 s on 8 vCPUs (Intel Xeon).", "search for the step's paths with the learned potential PET-MAD and D3(BJ) (148 atoms): 5,546 s on 16 vCPUs (AMD EPYC).", "starts for a second search with the learned potential PET-MAD and D3(BJ) (148 atoms): 492 s on 8 vCPUs (AMD EPYC).", "searches for saddles and their ends with a learned potential, and not DFT (148 atoms): 165 s on one shared H100.", "single points on a second search's paths with the learned potential PET-MAD and D3(BJ) (148 atoms): 102 s on 4 vCPUs (Intel Xeon).", "r²SCAN+rVV10 search for saddles and their ends in VASP, with the learned potential PET-MAD choosing the steps (148 atoms): 5,453 s on 32 vCPUs (AMD EPYC).", "first guesses at the step's saddles with the learned potential PET-MAD and D3(BJ) (148 atoms): 612 s on 16 vCPUs (AMD EPYC).", "relaxations with a learned potential, and not DFT (148 atoms): 40 s on one shared H100.", "checks of the proposed structures with the learned potential PET-MAD and D3(BJ) (148 atoms): 28 s on 8 vCPUs (AMD EPYC).", "rev-vdW-DF2 single point in VASP, after a rough start in RPBE, 5 runs (143 to 148 atoms): 199 to 608 s each on 16 vCPUs (AMD EPYC).", "RPBE single point in VASP, after a rough start in RPBE, 5 runs (143 to 148 atoms): 223 to 452 s each on 16 vCPUs (AMD EPYC, Intel Xeon).", "HSE06-D3(BJ) single point in VASP, after a rough start in RPBE, 5 runs (143 to 148 atoms): 434 to 786 s each on 32 vCPUs (AMD EPYC, Intel Xeon).", "rev-vdW-DF2 single point of a molecule in VASP, after a rough start in RPBE (5 atoms): 44 s on 8 vCPUs (Intel Xeon).", "RPBE single point of a molecule in VASP, after a rough start in RPBE (5 atoms): 19 s on 8 vCPUs (Intel Xeon).", "HSE06-D3(BJ) single point of a molecule in VASP, after a rough start in RPBE (5 atoms): 35 s on 8 vCPUs (Intel Xeon).", "r²SCAN+rVV10 force constants by finite differences in VASP, 4 runs (143 to 148 atoms): 5,787 to 10,516 s each on 32 vCPUs (AMD EPYC, Intel Xeon).", "r²SCAN+rVV10 force constants by finite differences in VASP (5 atoms): 660 s on 8 vCPUs (AMD EPYC)."]}